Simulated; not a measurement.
{"formula": "Ta2SiTe4", "space_group": "P2_1/c", "property": "one free layer's structure and bands, and the energy to peel it off the crystal", "method": {"name": "r²SCAN+rVV10, with HSE06 for the gap that is marked so", "program": "dft", "known_error": "In our tests its exfoliation energies lay within the wide scatter of measurements for three crystals and 35% under the one measurement for a fourth, the gaps of 11 monolayers were on average a fifth narrower than tunnelling spectra give on a substrate (which itself narrows them), and the ionisation energies of three dichalcogenides were within 0.15 eV of the usual values on a substrate, so that with the narrow gaps their affinities came out 0.4 to 0.6 eV too large, while wide-gap BN's ionisation energy was 1.5 eV too small. Those tests were all without HSE06."}, "notes": ["X lies along the layer's a, and Y along its b.", "The layer's other figures leave out spin–orbit coupling.", "The shortest contact between the crystal's layers is Te–Te.", "The layer was relaxed with about 14 Å of vacuum between its images, keeping its symmetry, and wasn't tested for distortions or unstable vibrations. Its cell is converged to about 0.3% by its stress, with any steps made between relaxations in fixed cells.", "The space group and the ground state are the bulk crystal's, as are the sizes of the errors in the later notes, though their warnings about the method hold for the layer too."], "caution": "Some of these results are doubtful; see the notes after them.", "structure": {"free_layer": {"layer_group_in_its_standard_setting": "pbam", "cell": {"a": 6.342, "b": 7.855, "gamma": 90.0}, "columns": ["element", "x", "y", "height_Å"], "atoms": [["Ta", 0.1038, 0.3386, 0.0], ["Ta", 0.3962, 0.8386, 0.0], ["Ta", 0.6038, 0.1614, 0.0], ["Ta", 0.8962, 0.6614, 0.0], ["Si", 0.0, 0.0, 0.0], ["Si", 0.5, 0.5, 0.0], ["Te", 0.224, 0.6103, -1.888], ["Te", 0.276, 0.1103, -1.888], ["Te", 0.724, 0.8897, -1.888], ["Te", 0.776, 0.3897, -1.888], ["Te", 0.224, 0.6103, 1.888], ["Te", 0.276, 0.1103, 1.888], ["Te", 0.724, 0.8897, 1.888], ["Te", 0.776, 0.3897, 1.888]], "relaxed_in": "r²SCAN+rVV10"}, "bulk_crystal": {"cell": {"a": 6.342, "b": 7.87, "c": 15.09, "beta": 106.91}, "sites": [["Ta", "4e", 0.1463, 0.036, 0.2498], ["Ta", "4e", 0.3539, 0.7133, 0.2501], ["Si", "4e", 0.25, 0.1254, 0.7503], ["Te", "4e", 0.0644, 0.2364, 0.8808], ["Te", "4e", 0.116, 0.7347, 0.8806], ["Te", "4e", 0.3841, 0.5156, 0.6191], ["Te", "4e", 0.4349, 0.0152, 0.6195]], "relaxed_in": "r²SCAN+rVV10", "starting_structure": "a guess, made by putting other elements into another crystal's structure, and relaxing or resizing it with learned potentials"}}, "values": {"exfoliation_energy_meV_per_Å2": 20.6, "exfoliation_energy_meV_per_atom": 73, "layer_band_gap_eV": 0.59, "layer_gap_is_direct": null, "layer_least_direct_gap_eV": 0.62, "layer_least_direct_gap_at": "a point 0.5 of the way from Γ to Y", "layer_band_gap_hse06_eV": 0.82, "layer_band_gap_with_spin_orbit_eV": 0.52, "layer_ionisation_energy_eV": 4.69, "layer_electron_affinity_eV": 4.09, "layer_magnetic_order": "none", "layer_thickness_between_outermost_nuclei_Å": 3.78, "layer_strain_when_freed_percent": {"least": -0.2, "greatest": 0.0}, "layer_spacing_in_the_crystal_Å": 7.22, "shortest_contact_between_layers_Å": 3.93}, "ground_state": {"method": "r²SCAN+rVV10", "program": "dft", "energy_above_hull_meV_per_atom": 0, "magnetic_order": "none"}, "notes_on_the_results": {"notes": ["The layer's gap comes out indirect, with its valence top at Γ and its conduction bottom at a point 0.5 of the way from Γ to Y, but by under 0.1 eV, too little for the method to settle.", "In HSE06, by the DFT code, at the same positions and without spin–orbit coupling, the layer's gap is 0.82 eV, direct or nearly so. The crystal's gap in HSE06 is 0.29 eV.", "In the DFT code's r²SCAN+rVV10, the layer's gap is 0.52 eV with spin–orbit coupling and 0.59 eV without.", "The remaining notes are on the crystal's structure and ground state.", "The ground state's band edges weren't searched for again with spin–orbit coupling, so its gap with that may be too wide.", "In r²SCAN+rVV10, a gap as narrow as this crystal's is often half the real one, or less."]}, "run_times": {"this_property": ["r²SCAN+rVV10 single point, 8 runs (28 atoms, 60 k-points): 20 to 43 s each on 16 vCPUs (AMD EPYC), summing to 4.0 min.", "r²SCAN+rVV10 single point, 3 runs (14 atoms): from 17 s (18 k-points) to 28 s (20 k-points, cell with vacuum) on 4 vCPUs (AMD EPYC), summing to 66 s.", "r²SCAN+rVV10 relaxation in a fixed cell, 4 runs (14 atoms, 20 k-points, cell with vacuum): from 11 s to 17 s (both of those: 5 steps) on 16 vCPUs, summing to 54 s.", "r²SCAN+rVV10 single point with band energies, 5 runs (14 atoms, 20 k-points, cell with vacuum): from 11 s (bands at 10 k-points) to 21 s (bands at 48 k-points) on 16 vCPUs (AMD EPYC), summing to 82 s.", "HSE06 single point with band energies, 4 runs: from 28 s (14 atoms, 12 k-points, bands at 3 k-points, cell with vacuum) to 67 s (28 atoms, 16 k-points, bands at 9 k-points) on 32 vCPUs, summing to 3.2 min.", "HSE06 single point, 2 runs: 22 s (14 atoms, 12 k-points, cell with vacuum) and 35 s (28 atoms, 16 k-points) on 32 vCPUs (AMD EPYC).", "r²SCAN+rVV10+SOC single point with band energies (14 atoms, 18 k-points, bands at 15 k-points): 28 s on 16 vCPUs (AMD EPYC).", "Together these used 4.1 vCPU-hours."]}}